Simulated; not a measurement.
{"formula": "MgVO2", "space_group": "R-3m", "property": "dielectric response", "method": {"name": "PBEsol+U (U = 2.4 eV on V) perturbation theory, at 0 K, in its magnetic order and averaged over that order's domains", "program": "dft", "known_error": "In our tests of PBEsol on magnetic insulators, nearly all with a U, the electronic permittivity was typically 17% above the measured one (17 crystals, whose mean errors ran from 5 to 40%), and the static one typically 15% off, mostly too high, and at worst by about 43% (19, many measured at room temperature)."}, "notes": ["The indices and the reflectance, at normal incidence, hold well below the gap and above the vibrations, and the polarisability is by Clausius and Mossotti's relation. A single permittivity is a mean over directions, and the single index and the reflectance follow from the mean electronic permittivity. The principal indices are listed lowest first, and the birefringence is their spread.", "Tensors have x along a and y in the plane of a and b, and a Born tensor is that of the atom at its site's listed position, with a row for each direction of the field.", "The listed frequencies are harmonic, at Γ and transverse, with each degenerate set given once. Stability away from Γ wasn't calculated.", "The remaining notes are on the crystal's structure and ground state.", "In our tests on oxides, the gap in r²SCAN with a U missed measured ones by 0.5 eV on average, and was about as often too wide as too narrow.", "r²SCAN+U can choose the wrong magnetic order, or give one to a crystal that really has none."], "caution": "The crystal's structure or ground state is in some doubt; see the notes after the results.", "values": {"static_permittivity": 9.99, "electronic_permittivity": 4.67, "ionic_permittivity": 5.32, "refractive_index": 2.16, "principal_refractive_indices": [2.036, 2.219, 2.219], "birefringence": 0.183, "reflectance_below_the_gap": 0.135, "electronic_polarisability_Å3_per_formula_unit": 5.05, "static_permittivity_tensor": [[9.95, 0, 0], [0, 9.95, 0], [0, 0, 10.1]], "electronic_permittivity_tensor": [[4.93, 0, 0], [0, 4.93, 0], [0, 0, 4.15]], "born_charges_e": [{"site": "Mg", "mean": 2.23, "tensor": [[2.05, 0, 0], [0, 2.05, 0], [0, 0, 2.59]]}, {"site": "V", "mean": 1.75, "tensor": [[1.88, 0, 0], [0, 1.88, 0], [0, 0, 1.49]]}, {"site": "O", "mean": -1.99, "tensor": [[-1.96, 0, 0], [0, -1.96, 0], [0, 0, -2.04]]}], "infrared_active_frequencies_cm-1": [263, 426, 431, 439], "permittivity_that_each_adds": [0.22, 1.78, 0.19, 3.13], "other_optical_frequencies_cm-1": [399, 552], "highest_polar_longitudinal_frequency_cm-1": 665}, "structure": {"cell": {"a": 2.988, "c": 14.992}, "sites": [["Mg", "3a", 0, 0, 0], ["V", "3b", 0, 0, 0.5], ["O", "6c", 0, 0, 0.2543]], "relaxed_in": "r²SCAN+U (U = 1 eV on V)", "starting_structure": "a calculated one from the Open Quantum Materials Database"}, "ground_state": {"method": "r²SCAN+U", "program": "dft", "energy_above_hull_meV_per_atom": 0, "magnetic_order": "antiferromagnetic"}, "notes_on_the_results": {"notes": ["Perturbation theory here doesn't take r²SCAN+U with spin, so the crystal was relaxed again in PBEsol+U, with a U of 2.4 eV on V. These results are for that crystal, and the structure that is given is the one from which it began. The new cell is 0.5% smaller, and its gap on the k-mesh is 1.92 eV.", "Of the 5.32 that the ions add to the mean permittivity, 3.13 comes from the vibration at 439 cm⁻¹ (kinetic energy 70% O, 17% V and 14% Mg) and 1.78 from that at 426 cm⁻¹ (57% Mg and 43% O). The lowest vibration that adds 0.1 or more is at 263 cm⁻¹ (64% Mg and 36% V), and adds 0.22. The polar vibrations' mean frequency, weighted by what each adds and taken over inverse squares, is 419 cm⁻¹.", "The lowest optical vibration's kinetic energy is 64% Mg and 36% V, and the highest one's 100% O.", "The structure's symmetry forbids piezoelectricity.", "The remaining notes are on the crystal's structure and ground state.", "The lowest calculated mixture of competing phases rests on the fitted energy of V, with which that metal's compounds are usually off by 0.1 eV for each of its atoms, and seldom by over 0.3. Alloys and other metal-rich compounds of V are left out in r²SCAN+U, and one of them might lower the mixture.", "A non-collinear magnetic order, of which none was calculated, is likely to be lower.", "In its magnetic order, a distortion strains the crystal by up to 0.5% and shifts atoms by up to 0.05 Å, which is averaged out in the structure that is given."]}, "run_times": {"this_property": ["PBEsol+U single point (16 atoms, 60 k-points, spin-polarised): 11 s on 4 vCPUs (Intel Xeon).", "PBEsol+U single point (16 atoms, 240 k-points, spin-polarised): 15 s on 16 vCPUs (Intel Xeon).", "PBEsol+U relaxation (16 atoms, 60 k-points, spin-polarised, 4 steps): 16 s on 16 vCPUs (AMD EPYC).", "PBEsol+U single point with band energies, 4 runs (16 atoms, 240 k-points, spin-polarised): from 9 s (bands at 15 k-points) to 29 s (bands at 147 k-points) on 16 vCPUs, summing to 63 s.", "PBEsol+U DFPT Γ-point phonons, permittivity and Born charges with their ground state (16 atoms, 120 k-points, 288-point k-mesh for the field's response in a reduced basis, spin-polarised): 16 min on 16 vCPUs (AMD EPYC).", "Together these used 4.7 vCPU-hours."]}}